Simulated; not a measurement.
{"formula": "Mn2GaO4", "space_group": "P4_122", "property": "altermagnetism and spin splitting", "method": {"name": "r²SCAN+U (U = 1.7 eV on Mn)", "program": "dft", "known_error": "Its classing of a given order agreed with a second analysis for all 137 antiferromagnets in our tests, so it is as sure as the calculated order and structure."}, "notes": ["The remaining notes are on the crystal's structure and ground state.", "In our tests on oxides, the gap in r²SCAN with a U missed measured ones by 0.5 eV on average, and was about as often too wide as too narrow.", "r²SCAN+U can choose the wrong magnetic order, or give one to a crystal that really has none."], "caution": "The crystal's structure or ground state is in some doubt; see the notes after the results.", "structure": {"cell": {"a": 5.871, "c": 8.943}, "sites": [["Mn", "4a", 0, 0.252, 0], ["Mn", "4c", 0.2482, 0.2482, 0.375], ["Ga", "4b", 0.5, 0.2514, 0], ["O", "8d", 0.0348, 0.2484, 0.7539], ["O", "8d", 0.2499, 0.4774, 0.9815]], "relaxed_in": "r²SCAN+U (U = 1.7 eV on Mn)", "starting_structure": "a calculated one from the Alexandria database"}, "values": {"is_altermagnet": false, "largest_spin_moment_within_a_sphere_μB": 4.01, "best_other_order_less_best_altermagnet_meV_per_magnetic_atom": -2.3}, "ground_state": {"method": "r²SCAN+U", "program": "dft", "energy_above_hull_meV_per_atom": 20, "magnetic_order": "antiferromagnetic"}, "notes_on_the_results": {"notes": ["In the calculated order, spins are parallel out to 3.06 Å, and opposed in half of the Mn1–Mn2 pairs at 3.46 Å and in all at 3.66 Å. An element's sites are numbered as they come in the structure. The real crystal's pattern can be another.", "It isn't an altermagnet, since a translation takes one spin's atoms to the other's, which makes the two spins' bands the same at every k-point. Of the orders that were searched, the best altermagnet lies 2.3 meV per Mn higher. That compares the best order of each sort on the structure and k-points of the search's rougher runs, and so leaves out what each gains by relaxing.", "The remaining notes are on the crystal's structure and ground state.", "In rougher runs, whose k-points may differ, another magnetic order lies only 2.5 meV per Mn above the one that is given, and has a gap in r²SCAN+U that is about 0.5 eV narrower."]}}